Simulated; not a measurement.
{"material": "amorphous As₁₂Te₅₀Se₃₈", "nominal_atomic_percent": {"As": 12.0, "Se": 38.0, "Te": 50.0}, "how_its_cells_were_made": "A learned potential (a NEP) cooled 6 melts of about 100 atoms (starting temperature 1200 K) at 0.7 K/ps, under 0.3 GPa, and another, PET-MAD, annealed them. VASP, in r²SCAN+rVV10 without spin, then relaxed each glass's atoms and volume at 0 K. The melts were cooled under a load, which was chosen to bring six trial glasses near their measured densities. So fast a quench leaves more disorder than a real glass has, and the composition may really crystallise or unmix.", "cell": "Number 4 of 6. One cell's values scatter about the glass's.", "atoms_in_the_cell": {"As": 12, "Se": 38, "Te": 50}, "structure": {"method": "A learned potential's quench, last relaxed in r²SCAN+rVV10 by our DFT code.", "cubic_cell_side_angstrom": 14.873, "positions_angstrom": {"As": [[0.57, 8.04, 9.39], [14.25, 4.38, 1.13], [6.86, 12.61, 1.33], [9.87, 4.46, 6.63], [6.22, 11.21, 4.34], [14.17, 10.41, 1.54], [1.72, 12.5, 4.51], [9.71, 5.76, 10.88], [9.15, 7.84, 4.05], [2.51, 5.43, 0.65], [10.73, 14.18, 13.92], [12.93, 6.23, 7.46]], "Se": [[14.59, 5.31, 5.98], [8.29, 6.59, 9.1], [13.44, 8.62, 6.87], [6.18, 0.87, 5.72], [9.43, 5.52, 3.34], [14.2, 0.97, 11.39], [4.84, 8.2, 9.04], [0.66, 5.0, 13.96], [3.12, 7.24, 5.61], [2.28, 0.79, 3.98], [12.04, 9.42, 8.56], [13.26, 3.06, 12.0], [12.26, 9.39, 2.7], [8.39, 0.08, 13.62], [9.73, 6.79, 7.26], [7.31, 9.28, 13.86], [14.84, 2.03, 1.24], [12.21, 6.89, 0.54], [11.11, 13.16, 11.79], [1.07, 10.64, 5.92], [3.57, 13.45, 5.81], [7.76, 5.7, 12.25], [13.9, 6.22, 9.69], [2.75, 11.25, 2.75], [0.99, 5.54, 2.56], [10.69, 7.84, 11.73], [5.95, 13.43, 3.4], [8.52, 8.82, 1.99], [14.81, 14.66, 13.32], [8.5, 11.3, 5.23], [11.31, 5.06, 4.77], [11.47, 3.83, 8.34], [9.92, 0.09, 5.67], [14.37, 2.15, 8.34], [7.65, 0.03, 0.97], [4.83, 12.48, 14.74], [13.25, 10.23, 14.2], [3.13, 7.69, 0.2]], "Te": [[2.33, 2.75, 5.66], [8.3, 1.73, 4.64], [8.2, 9.93, 7.34], [11.44, 13.12, 3.37], [11.57, 12.38, 8.37], [8.14, 2.49, 8.84], [14.17, 7.73, 14.01], [7.89, 11.64, 13.19], [2.04, 7.64, 11.58], [13.71, 13.03, 1.75], [6.63, 3.28, 11.57], [5.37, 13.93, 9.15], [2.43, 11.14, 9.15], [8.22, 14.46, 9.29], [10.18, 11.77, 0.01], [2.62, 1.26, 11.06], [1.04, 10.67, 13.05], [4.76, 3.84, 13.65], [6.07, 8.42, 11.52], [14.78, 12.25, 9.27], [1.92, 5.62, 7.35], [4.18, 1.87, 2.41], [13.86, 9.92, 10.64], [3.19, 11.95, 11.7], [2.86, 13.35, 1.17], [12.05, 1.45, 6.95], [6.62, 7.74, 4.97], [4.94, 11.49, 6.66], [10.01, 7.88, 14.18], [13.43, 2.17, 3.35], [9.03, 11.45, 9.58], [10.96, 1.57, 2.19], [2.1, 1.16, 13.78], [4.78, 7.56, 2.24], [4.68, 5.72, 8.87], [13.49, 13.86, 6.09], [0.75, 0.1, 7.54], [5.25, 0.51, 11.53], [6.26, 5.12, 5.85], [4.04, 4.19, 3.95], [7.14, 6.47, 1.26], [11.23, 0.07, 9.67], [12.14, 10.81, 4.8], [2.79, 5.06, 10.98], [10.73, 3.59, 0.32], [1.31, 8.53, 4.48], [5.85, 11.07, 10.68], [10.84, 2.55, 12.66], [5.63, 2.46, 7.68], [6.37, 3.56, 1.02]]}}, "density": {"method": "The volume that VASP's r²SCAN+rVV10 gave after the learned potential's quench.", "known_error": "It was about 4% under the measured density in 32 chalcogenide glasses and films.", "g_per_cm3": 5.19}, "thermal_conductivity": {"method": "Calculated by the harmonic theory of Allen and Feldman, in r²SCAN+rVV10 without spin, by our plane-wave PAW DFT code. That relaxed the cell's atoms again at its volume, to 0.003 eV/Å, and found its force constants by perturbation theory, at 300 eV and Γ. They were interpolated to 4×4×4 wavevectors. The long-ranged forces of the Born charges are left out in this cell, where the filled and empty levels at that k-point, which may be a defect's, lie within 0.5 eV, and the levels there are smeared by 0.05 eV. A mode's diffusivity sums its couplings to the others by the heat flux, and we gave that sum's delta function a Gaussian's standard deviation of 0.29 meV, which is four spacings of the lower half of the modes. The modes have Bose–Einstein statistics, and the structure is frozen at every temperature. Anharmonicity, the long free paths of sound waves, any electrons' heat and a film's interfaces are left out.", "known_error": "It usually reads low, and it failed its check on changes. For about 35 chalcogenide glasses and films at room temperature, it gave a median of about 0.75 of the measured value, and 0.6 to 1.15 for eight in ten. Most bulk selenides read about 0.7, as did Ge₂Sb₂Te₅, the best-measured film, while one laboratory's films and two Te-rich glasses mostly read high. It followed the changes among bulk Ge–Ga–Se glasses, but among like tellurides it did worse than assuming none. Other temperatures are unchecked, and many such glasses soften or crystallise below 600 K.", "cautions": ["Some of these results are doubtful; see the notes after them."], "at_300_k_w_per_m_k": 0.134, "along_x_y_and_z_at_300_k_w_per_m_k": [0.135, 0.133, 0.135], "by_temperature_w_per_m_k": {"100 K": 0.127, "150 K": 0.132, "200 K": 0.133, "250 K": 0.134, "300 K": 0.134, "400 K": 0.135, "500 K": 0.135, "600 K": 0.135}, "notes_on_the_results": {"cautions": ["In this cell, some interpolated modes away from Γ are imaginary, and are left out."]}}, "run_times": ["r²SCAN+rVV10 relaxation, perturbation theory and Allen–Feldman sums in our DFT code (100 atoms): 3,431 s on 16 vCPUs (AMD EPYC)."]}